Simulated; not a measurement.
{"formula": "Nb3Al2C", "space_group": "P4_132", "property": "relaxed structure and formation energy", "method": {"name": "r²SCAN", "program": "dft", "known_error": "On alloys and other crystals with few anions or none in our tests, it missed measured formation enthalpies by 0.05 eV per atom and volumes by 1.5% on average."}, "notes": ["A learned potential took the relaxation's first steps, and DFT finished it. No distortion of lower symmetry was looked for, except any that an order of spins or orbitals brings, so the crystal may be unstable against one.", "The hull is built from a list of measured and predicted phases of these elements, in the same method. Most of those were relaxed by a learned potential and then loosely by DFT, which in a few left the potential's cell as it was.", "In our tests the cohesive energies of 22 transition metals missed by 0.4 eV per atom on average, and a compound carries its elements' errors in proportion.", "The states at the Fermi level are averaged over about 0.1 eV.", "The formation energy is relative to bcc Nb, fcc Al and graphite.", "Our list of phases has no other structure of this formula, so none was compared."], "structure": {"cell": {"a": 7.095}, "sites": [["Nb", "12d", 0.125, 0.2055, 0.4555], ["Al", "8c", 0.0707, 0.0707, 0.0707], ["C", "4a", 0.375, 0.375, 0.375]], "relaxed_in": "r²SCAN", "before_relaxation": {"source": "a calculated one from the Materials Project", "space_group": "P4_132", "cell": {"a": 7.13}, "sites": [["Nb", "12d", 0.125, 0.2046, 0.4546], ["Al", "8c", 0.0693, 0.0693, 0.0693], ["C", "4a", 0.375, 0.375, 0.375]]}}, "values": {"formation_energy_eV_per_atom": -0.555, "energy_above_hull_meV_per_atom": 0, "cohesive_energy_eV_per_atom": 6.24, "band_gap_eV": 0.0, "states_at_fermi_level_per_eV_per_atom": 0.29, "unenhanced_sommerfeld_coefficient_mJ_per_K2_per_mol_of_atoms": 0.68, "density_g_per_cm3": 6.41, "volume_Å3_per_atom": 14.88, "magnetic_order": "none", "dimensions_of_bonding": 3, "is_polar": false, "nearest_neighbours_Å": {"Nb–C": 2.22, "Al–Al": 2.62}, "neighbours": {"Nb": "2 C at 2.22 Å (157° apart), 6 Al (2 at 2.92, 2 at 2.95 and 2 at 3.03 Å) and 6 Nb (2 at 2.95 and 4 at 3.00 Å)", "Al": "3 Al at 2.62 Å and 9 Nb (3 at 2.92, 3 at 2.95 and 3 at 3.03 Å)", "C": "6 Nb at 2.22 Å"}, "lowest_mixture_of_other_formulas": [{"formula": "Nb2AlC", "space_group": "P6_3/mmc", "share_of_atoms": 0.667, "formation_energy_eV_per_atom": -0.596, "structure_is_from": "the Materials Project"}, {"formula": "Nb2Al", "space_group": "P4_2/mnm", "share_of_atoms": 0.2, "formation_energy_eV_per_atom": -0.349, "structure_is_from": "the Materials Project"}, {"formula": "NbAl3", "space_group": "I4/mmm", "share_of_atoms": 0.133, "formation_energy_eV_per_atom": -0.481, "structure_is_from": "the Materials Project"}], "energy_above_that_mixture_meV_per_atom": -24}, "notes_on_the_results": {"notes": ["The relaxed crystal is itself among the listed phases, one from the Materials Project, and the Materials Project or the COD lists a sample in its space group.", "No lower state came from starting with parallel spins."]}, "run_times": {"relaxation_and_ground_state": ["r²SCAN single point, 5 runs (24 atoms): from 8 s (5×5×5 k-mesh, light settings) to 75 s (5×5×5 k-mesh, spin-polarised, light settings) on 4 vCPUs, summing to 2.5 min.", "r²SCAN relaxation (24 atoms, 108 k-points, 4 steps): 41 s on 16 vCPUs (Intel Xeon).", "r²SCAN single point with band energies (24 atoms, 128 k-points, bands at 48 k-points): 16 s on 16 vCPUs (AMD EPYC).", "Together these used 25 vCPU-minutes."]}}